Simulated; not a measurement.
{"formula": "YSnF7", "space_group": "P2_1/c", "property": "point defect", "of": {"defect": "Tm on Y's site"}, "method": {"name": "r²SCAN supercell at one k-point, searched from several starting structures in PBEsol, corrected for its size, and set against HSE06's band edges, with the 4f electrons of Tm held in the core, as many as Tm³⁺ has", "program": "VASP 6.6.1, with our DFT code for the band edges and the permittivity, and pydefect 0.10.1 for the correction", "known_error": "This sort of defect wasn't checked systematically, but donors' levels deeper than 0.1 eV were 0.4 eV from measured ones on average, and anion vacancies' 0.6 eV; any level at which the 4f shell of Tm gains or loses an electron is missing, and so is any charge that needs one; formation energies were 0.5 eV off for Schottky and Frenkel pairs, nearly all in halides, and a like calculation of neutral oxygen vacancies was 0.8 eV off."}, "notes": ["Charges from +2 to −2 were calculated, in a supercell of 72 atoms whose images lie 10.5 Å apart. There, at one mean-value k-point, away from Γ, VASP relaxed 18 defect structures with PBEsol, and then, with r²SCAN, the best at each charge that the defect held. A relaxation stops, often at its first step in the second functional, once it is predicted to gain under 4 meV more in the first or 8 meV in the second, and that gain is counted. One that runs out of steps may have up to 50 meV left. The size correction (after Kumagai and Oba) uses a static permittivity of 5.8 to 6.6 by axis.", "The 4f electrons of Tm are held in the core, so any band edge, level or trapping that they would bring is left out.", "F₂ is taken as no richer than at 1000 K and 1 bar, and all else is at 0 K.", "An electron that might trap itself beside it wasn't sought. Only the nearest neighbours are listed, so longer bonds may be left out. HSE06 often makes so wide a gap too narrow, by a few tenths of an eV or, in the widest, by over 2 eV, so levels may lie further from one edge or both than is given, and one just inside the true gap may be missed. The edges' error also passes into the formation energies of charged states, and of those with a shallow or localised carrier.", "The remaining notes are on the crystal's structure and ground state.", "The gap of a halide in r²SCAN is typically 25 to 35% too narrow, by our tests."], "caution": "Some of these results are doubtful; see the notes after them.", "structure": {"cell": {"a": 8.868, "b": 5.563, "c": 11.966, "beta": 117.62}, "sites": [["Y", "4e", 0.1866, 0.2416, 0.2654], ["Sn", "4e", 0.2719, 0.7433, 0.0431], ["F", "4e", 0.0226, 0.7415, 0.9462], ["F", "4e", 0.0327, 0.5864, 0.7332], ["F", "4e", 0.2558, 0.5448, 0.1741], ["F", "4e", 0.2723, 0.0252, 0.1426], ["F", "4e", 0.2782, 0.055, 0.4553], ["F", "4e", 0.2908, 0.5492, 0.4171], ["F", "4e", 0.479, 0.2268, 0.3605]], "relaxed_in": "r²SCAN", "starting_structure": "a calculated one from the Materials Project"}, "values": {"host_band_gap_eV": 7.67, "stable_charges": [0], "further_charges_may_be_stable": true, "transition_levels": [], "formation_energy_with_fermi_level_at_valence_band_top_eV": {"0": 0.13}, "formation_energy_with_fermi_level_in_mid_gap_eV": 0.13, "growth_for_these_energies": {"favours_the_defect": "most", "chemical_potentials_from_elements_at_0_K_eV": {"Tm": -14.95, "Y": -14.67}, "in_equilibrium_with": ["solid TmSnF₇ (structure by analogy)"]}}, "ground_state": {"method": "r²SCAN", "program": "our DFT code", "energy_above_hull_meV_per_atom": 0, "magnetic_order": "none"}, "notes_on_the_results": {"notes": ["Aligned by the mean electrostatic potential, HSE06's valence-band top lies 1.08 eV below r²SCAN's, and its conduction-band bottom 0.35 eV above r²SCAN's, whose gap is 6.24 eV with the supercell's settings. These values leave out spin–orbit coupling, which hardly changes the ground state's gap. Unless it is said below, a deep level stays put while those edges move, so its depth changes by that edge's shift.", "At a charge of 0, it has 8 F at 2.14 to 2.32 Å, where Y had 8 F at 2.17 to 2.35 Å. At a charge of −2, it has 8 F at 2.05 to 2.33 Å, where Y had 8 F at 2.17 to 2.35 Å. At a charge of +1 the defect has the localised hole. 74% of its orbital is on one F, with 22% on another F nearby. The first F's bond to Tm, of 2.14 Å, lengthens by 0.18 Å, and its bond to Y, of 2.21 Å, lengthens by 0.38 Å. The F moves 0.41 Å relative to those neighbours.", "The following capture's numbers are only for information, and aren't settled, since the energy of one of its two charges isn't. At a charge of +1 the defect can capture an electron from the conduction-band bottom, which frees 5.57 eV. The atoms then move, by 5.7 amu^½ Å in mass-weighted distance, and give 2.48 eV to phonons, so the emission peaks at 3.09 eV. Of that relaxation, 0.56 eV is the correction for the cell's size, mostly for the ions' polarisation beyond it. The motion and its forces are only those within the cell. By the forces that set off that motion, the phonons' mean energy is 44 meV, and so the Huang–Rhys factor is 56. That makes the band 0.78 eV wide at half its height in the cold, and 0.94 eV at 300 K. The two states' parabolas cross 0.96 eV up, which is the classical barrier to capture without light. Any error in HSE06's gap passes into these energies.", "At a charge of −2, but for the move of the conduction-band bottom to HSE06's, electrons are bound hardly more deeply than in the perfect crystal, if at all, and may lie on the host. So that charge isn't counted. A hole traps itself beside it by 2.09 eV, and in the perfect crystal by 1.95 eV, so the defect hardly binds it, and the energy and levels at a charge of +1 aren't counted. Whether a charge more negative than 0 is stable isn't known, since that turns on an energy that this method can't give.", "These numbers aren't settled, and are only for information. With the Fermi level at the valence-band top, the formation energy came out at −0.27 eV at a charge of +2, −1.97 eV at +1, 7.34 eV at −1 and 13.81 eV at −2. A localised carrier's energy is from an orbital of the distorted cell without it, and moves with its band edge from r²SCAN to HSE06. Counted from the valence-band top, the runs put the level (+1/0) at 2.09 eV and the level (0/−2) at 6.84 eV."]}, "run_times": {"this_property": ["Our DFT code, r²SCAN single point (36 atoms, 24 k-points): 19 s on 4 vCPUs (Intel Xeon).", "Our DFT code, HSE06 single point (36 atoms, 12 k-points): 1.7 min on 16 vCPUs (Intel Xeon).", "Our DFT code, r²SCAN single point with band energies (36 atoms, 48 k-points, bands at 4 k-points): 18 s on 16 vCPUs (Intel Xeon).", "Our DFT code, r²SCAN DFPT Γ-point phonons, permittivity and Born charges with their ground state (36 atoms, 24 k-points, further k-points of its own for the field's response): 2.0 min on 16 vCPUs (AMD EPYC).", "pydefect, finite-size charge corrections, 24 runs: 2 to 3 s each on 4 vCPUs, summing to 59 s.", "Its runs, timed or not, include those on the perfect crystal, and any on an element, but not those behind its hull of competing phases."]}}